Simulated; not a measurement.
{"formula": "BaRh2AsP", "space_group": "Cmcm", "property": "electric field gradients and quadrupole couplings", "method": {"name": "r²SCAN", "program": "dft", "known_error": "In our tests on 74 crystals, 83 quadrupole couplings of various elements lay typically 10% from the measured ones, and within 25% four times in five, though small ones can be far off."}, "notes": ["The gradients are for atoms at rest. Vzz is the tensor's principal value of largest size. A coupling is the size of eQVzz/h, for the isotope's tabulated quadrupole moment Q (Stone, IAEA, INDC(NDS)-0833, 2021)."], "caution": "Some of these results are doubtful; see the notes after them.", "structure": {"cell": {"a": 5.658, "b": 12.959, "c": 5.641}, "sites": [["Ba", "4c", 0, 0.2454, 0.25], ["Rh", "8e", 0.2498, 0, 0], ["As", "4c", 0, 0.6132, 0.25], ["P", "4c", 0, 0.9096, 0.25]], "relaxed_in": "r²SCAN", "starting_structure": "a calculated one from the Alexandria database"}, "values": {"sites": {"Ba": {"Vzz_1e21_V_per_m2": -8.38, "asymmetry": 0.03, "isotope": "137Ba", "quadrupole_coupling_size_MHz": 47.8, "highest_NQR_line_MHz": 23.9}, "Rh": {"Vzz_1e21_V_per_m2": 4.12, "asymmetry": 0.89}, "As": {"Vzz_1e21_V_per_m2": -3.82, "asymmetry": 0.22, "Vzz_axis": "along b", "isotope": "75As", "quadrupole_coupling_size_MHz": 28.7, "highest_NQR_line_MHz": 14.5}, "P": {"Vzz_1e21_V_per_m2": -2.62, "asymmetry": 0.03}}}, "ground_state": {"method": "r²SCAN", "program": "dft", "energy_above_hull_meV_per_atom": 1, "magnetic_order": "none"}, "notes_on_the_results": {"notes": ["By Löwdin's projections, As's p orbital along the axis of Vzz holds 1.23 electrons, and the two across it 1.20 each on average. These counts move charge from anions to cations, so they compare only between sites with like neighbours, and to about 0.03 electron. In our tests an imbalance of under 0.2 electron followed the gradient poorly.", "At Ba, Rh and P, a coarser mesh of k-points may change the gradient by up to a quarter, or by 0.04 × 10²¹ V/m² where it is small.", "Where the asymmetry is near 1, Vzz's sign and axis say little."]}, "run_times": {"this_property": ["r²SCAN single point with electric field gradients, 2 runs (10 atoms): 18 s (2,112 k-points) and 24 s (900 k-points) on 16 vCPUs.", "r²SCAN single point (10 atoms, 420 k-points): 22 s on 4 vCPUs (AMD EPYC).", "Together these used 13 vCPU-minutes."]}}